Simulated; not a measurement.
{"formula": "NHS2O4Cl2", "space_group": "P2_1/c", "property": "relaxed structure and formation energy", "method": {"name": "r²SCAN+rVV10", "program": "dft", "known_error": "On molecular and organic crystals with hydrogen in our tests, none with a Hubbard U, it put 14 formation energies 0.1 eV per atom below their measured enthalpies, and made volumes 5% too small, on average. Its competing phases and elements may have used any of our builds. Put on one zero, their energies agreed within 0.13 meV per atom in nine of ten, but about one magnetic run in fifty ended in another state."}, "notes": ["The hull is built from a list of measured and predicted phases of these elements, in the same method. Most of those were relaxed by a learned potential and then loosely by DFT, which in a few left the potential's cell as it was.", "The cohesive energy is relative to free atoms, and not to free molecules.", "A label such as S1 counts that element's sites, in the structure's order.", "Our list of phases has no other structure of this formula, so none was compared.", "In a crystal of molecules, the gap in r²SCAN+rVV10 was typically 35 to 45% narrower than by G₀W₀ in our tests."], "structure": {"cell": {"a": 7.618, "b": 9.761, "c": 9.172, "beta": 110.3}, "sites": [["N", "4e", 0.1175, 0.2406, 0.2536], ["H", "4e", 0.1391, 0.2211, 0.3687], ["S", "4e", 0.0848, 0.6881, 0.3733], ["S", "4e", 0.3061, 0.2231, 0.7134], ["Cl", "4e", 0.24, 0.6394, 0.9072], ["Cl", "4e", 0.4045, 0.093, 0.1808], ["O", "4e", 0.0578, 0.6581, 0.5159], ["O", "4e", 0.1598, 0.5925, 0.294], ["O", "4e", 0.2519, 0.152, 0.5683], ["O", "4e", 0.4359, 0.1662, 0.8513]], "relaxed_in": "r²SCAN+rVV10", "before_relaxation": {"source": "a measured one from the Crystallography Open Database", "space_group": "P2_1/c", "cell": {"a": 7.677, "b": 9.946, "c": 9.233, "beta": 109.73}, "sites": [["N", "4e", 0.1207, 0.2388, 0.2392], ["H", "4e", 0.123, 0.233, 0.324], ["S", "4e", 0.0795, 0.6978, 0.3896], ["S", "4e", 0.3111, 0.2306, 0.704], ["Cl", "4e", 0.2098, 0.6265, 0.9317], ["Cl", "4e", 0.4013, 0.0879, 0.1756], ["O", "4e", 0.0477, 0.6591, 0.526], ["O", "4e", 0.1704, 0.6142, 0.3151], ["O", "4e", 0.2655, 0.1624, 0.5608], ["O", "4e", 0.4365, 0.1754, 0.8404]]}}, "values": {"formation_energy_eV_per_atom": -0.783, "energy_above_hull_meV_per_atom": 94, "cohesive_energy_eV_per_atom": 3.51, "band_gap_eV": 4.76, "gap_is_direct": false, "least_direct_gap_eV": 4.84, "density_g_per_cm3": 2.22, "volume_Å3_per_atom": 15.99, "magnetic_order": "none", "dimensions_of_bonding": 0, "is_polar": false, "nearest_neighbours_Å": {"N–H": 1.03, "S–O": 1.42, "S–Cl": 2.01}, "neighbours": {"N": "1 H at 1.03 Å and 2 S at 1.64 and 1.66 Å (S–N–S 126°)", "H": "1 N at 1.03 Å, facing 1 O at 1.86 Å (N–H···O 159°)", "S1 and S2": "2 O at 1.42 to 1.43 Å (122 to 123° apart), 1 N at 1.64 to 1.66 Å and 1 Cl at 2.01 to 2.02 Å", "Cl1 and Cl2": "1 S at 2.01 to 2.02 Å", "O1, O2, O3 and O4": "1 S at 1.42 to 1.43 Å"}, "lowest_mixture_of_other_formulas": [{"formula": "SOCl2", "space_group": "P2_1/c", "share_of_atoms": 0.4, "formation_energy_eV_per_atom": -0.704, "structure_is_from": "the Materials Project"}, {"formula": "H2SO4", "space_group": "P2_1/c", "share_of_atoms": 0.35, "formation_energy_eV_per_atom": -1.233, "structure_is_from": "the Materials Project"}, {"formula": "SO2", "space_group": "Aea2", "share_of_atoms": 0.15, "formation_energy_eV_per_atom": -1.067, "structure_is_from": "the Materials Project"}, {"formula": "N2", "space_group": "P4_2/mnm", "share_of_atoms": 0.1, "formation_energy_eV_per_atom": -0.047, "structure_is_from": "the Materials Project"}], "energy_above_that_mixture_meV_per_atom": 94}, "measured": ["The calculation began from the structure of COD 4343921 (Taraba and Zak, Inorganic Chemistry 45, 3695, 2006).", "Measured: volume 16.59 Å³/atom (diffraction)."], "notes_on_the_results": {"notes": ["DFT reaches this structure both by itself and after a learned potential has taken the relaxation's first steps. No distortion of lower symmetry was looked for, except any that an order of spins or orbitals brings, so the crystal may be unstable against one.", "Through its 1 N, 1 Cl and 2 O, each S shares a corner with 1 S (S–N–S 126°).", "The strongest bonds, judged by their lengths, form separate NHS₂O₄Cl₂ groups, and the shortest contact between those is H–O at 1.86 Å. Between atoms other than H it is N–O at 2.84 Å.", "The formation energy is relative to N₂ molecules, H₂ molecules, orthorhombic S₈, Cl₂ molecules and O₂ molecules.", "No moments survive from a start with parallel spins.", "The band gap is indirect, from a point near k = (0.43, 0.06, −0.6) to Γ. The least direct gap lies at Γ. Here k is in the reciprocal axes of the conventional cell."]}, "run_times": {"relaxation_and_ground_state": ["The learned potential PET-MAD, first guess at the structure, which DFT may not use (40 atoms): 23 s on 4 vCPUs (AMD EPYC).", "r²SCAN+rVV10 single point, 2 runs (40 atoms, spin-polarised): 12 s (16 k-points) and 32 s (20 k-points) on 16 vCPUs (Intel Xeon).", "r²SCAN+rVV10 relaxation, 3 runs (40 atoms): from 26 s (12 k-points, 10 steps) to 70 s (16 k-points, 13 steps) on 16 vCPUs (Intel Xeon), summing to 2.1 min.", "r²SCAN+rVV10 single point with band energies, 2 runs (40 atoms, 20 k-points): 19 s (bands at 30 k-points) and 47 s (bands at 69 k-points) on 16 vCPUs (Intel Xeon).", "Together these used 65 vCPU-minutes."]}}